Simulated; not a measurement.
{"material": "amorphous In₈₈W₁₂ oxide", "nominal_atomic_percent": {"In": 32.84, "O": 62.69, "W": 4.48}, "how_its_cells_were_made": "The learned potential PET-MAD-S 1.6 cooled 6 melts of about 100 atoms (starting temperature 3200 to 3800 K) at 69 to 84 K/ps, with its pressure corrected to DFT's, to 45% of their starting temperature, and then to 300 K in a few ps. VASP, in r²SCAN+rVV10 without spin, then relaxed each glass's atoms and volume at 0 K. Springs kept the hot anions from pairing. So fast a quench leaves more disorder than a real glass has, and the composition may really crystallise or unmix.", "cells": 5, "density": {"method": "The volume that VASP's r²SCAN+rVV10 gave after the learned potential's quench.", "known_error": "It was 4% from the measured density (root mean square) in 45 oxide glasses and dense films.", "g_per_cm3": 6.99}, "thermal_conductivity": {"method": "Calculated by the harmonic theory of Allen and Feldman, in r²SCAN+rVV10 without spin, by our plane-wave PAW DFT code. That relaxed each cell's atoms again at its volume, to 0.003 eV/Å, and found its force constants by perturbation theory, at 500 eV and Γ. They were interpolated to 4×4×4 wavevectors, with the long-ranged forces of the Born charges. A mode's diffusivity sums its couplings to the others by the heat flux, and we gave that sum's delta function a Gaussian's standard deviation of 0.94 to 1 meV, which is four spacings of the lower half of the modes. The modes have Bose–Einstein statistics, and the structure is frozen at every temperature. Anharmonicity, the long free paths of sound waves, any electrons' heat and a film's interfaces are left out.", "known_error": "It usually reads low, and it failed its check on films. For about 55 bulk oxide glasses at room temperature, it gave a median 0.8 of the measured value, and 0.65 to 1.1 for eight in ten. About a quarter of those were measured as diffusivities, which we multiplied by our own heat capacities. For 19 oxide and nitride films the median was 0.8 too, but that range was 0.5 to 1.6, and it predicted the changes between one laboratory's films no better than assuming none. In–Zn and In–Ga–Zn oxides read 0.45 to 0.75, and no oxide of Hf or Zr could be checked. Other temperatures are nearly unchecked, and the cold values can be much lower still, as Si₃N₄'s was at 100 K.", "numerical_tests": "In tests on three to fourteen oxide cells each, other k-points, a higher cutoff or HSE06 moved the value at 300 K by under 2%. Twice the atoms moved Al₂O₃'s by 2%, and SiO₂'s by −1 ± 8%. VASP's force constants, with our own sum, agreed within 3% in two cells.", "cautions": ["Some of these results are doubtful; see the notes after them."], "at_300_k_w_per_m_k": 0.734, "its_standard_error_over_the_cells": 0.01, "by_cell_at_300_k_w_per_m_k": {"1": 0.766, "2": 0.716, "3": 0.768, "4": 0.703, "5": 0.716}, "thermal_diffusivity_at_300_k_mm2_per_s": 0.301, "by_temperature_w_per_m_k": {"100 K": 0.421, "150 K": 0.547, "200 K": 0.634, "250 K": 0.693, "300 K": 0.734, "400 K": 0.783, "500 K": 0.81, "600 K": 0.825}, "notes_on_the_results": {"cautions": ["In cell 1, some interpolated modes away from Γ are imaginary, and are left out."]}}, "minimum_thermal_conductivity": {"method": "Cahill and Pohl's formula, for comparison, with the speeds of sound from Voigt's averages of VASP's r²SCAN+rVV10 elastic constants. For those a learned potential proposed how the ions follow a strain.", "known_error": "For about 75 oxides and nitrides, the value at 300 K was a median 1.0 times the measured one, and 0.7 to 1.6 for eight in ten. Such cells' Young's moduli average about a fifth under the measured ones, so the speeds are probably a tenth low.", "longitudinal_and_transverse_speeds_km_per_s": [4.57, 2.3], "at_300_k_w_per_m_k": 0.83, "at_high_temperature_w_per_m_k": 0.91}, "thermodynamics": {"method": "Our harmonic sums over the same r²SCAN+rVV10 modes of our DFT code, at constant volume.", "known_error": "They weren't checked against measurements. They leave out anharmonicity, expansion, the glass transition and the configurational entropy.", "heat_capacity_j_per_g_k": {"100 K": 0.162, "150 K": 0.231, "200 K": 0.284, "250 K": 0.322, "300 K": 0.349, "400 K": 0.384, "500 K": 0.403, "600 K": 0.415}, "vibrational_entropy_at_300_k_j_per_k_and_mole_of_atoms": 22.5, "zero_point_energy_mev_per_atom": 62.4}, "vibrations": {"method": "Our sums over the same harmonic r²SCAN+rVV10 modes and Allen–Feldman diffusivities of our DFT code, with the cells pooled. A participation ratio is 1 where all atoms share a mode's energy equally.", "known_error": "They weren't checked against measurements. In four cells of various glasses, VASP's wavenumbers agreed within about 5 cm⁻¹ (root mean square). So small a cell describes the lowest band poorly, and overstates a localised mode's participation ratio.", "columns": ["per cent of the modes", "their mean diffusivity in mm²/s", "per cent of the conductivity at 300 K", "their mean participation ratio at Γ", "per cent of the infrared intensity at Γ, by the Born charges of every cell"], "by_wavenumber_per_cm": {"0 to 50": [2.5, 0.704, 7.5, 0.21, 0.3], "50 to 100": [10.2, 0.432, 18.5, 0.29, 1.5], "100 to 150": [12.1, 0.383, 19.0, 0.31, 2.8], "150 to 200": [9.8, 0.341, 13.3, 0.36, 4.2], "200 to 250": [8.8, 0.247, 8.4, 0.36, 5.7], "250 to 300": [6.6, 0.197, 4.8, 0.31, 9.2], "300 to 350": [6.7, 0.226, 5.2, 0.27, 8.8], "350 to 400": [6.7, 0.24, 5.3, 0.27, 12.6], "400 to 450": [6.4, 0.25, 4.9, 0.25, 11.8], "450 to 500": [6.4, 0.252, 4.5, 0.24, 11.7], "500 to 550": [5.9, 0.237, 3.6, 0.23, 6.5], "550 to 600": [5.2, 0.187, 2.3, 0.18, 5.0], "600 to 650": [4.3, 0.15, 1.4, 0.14, 3.8], "650 to 700": [3.0, 0.125, 0.7, 0.09, 3.6], "700 to 750": [1.6, 0.095, 0.3, 0.06, 3.6], "750 to 800": [0.9, 0.154, 0.2, 0.06, 2.9], "800 to 850": [1.2, 0.109, 0.2, 0.06, 3.4], "850 to 900": [0.9, 0.035, 0.0, 0.04, 1.7], "900 to 950": [0.6, 0.008, 0.0, 0.03, 0.7], "950 to 1000": [0.2, 0.003, 0.0, 0.03, 0.1]}}, "dielectric_response": {"method": "Perturbation theory in r²SCAN+rVV10 by our DFT code, on a shifted 2×2×2 mesh, with the ions' part from the harmonic modes at Γ. One soft mode can dominate that part in a cell, so these are medians over every cell.", "known_error": "These weren't themselves checked against measurements. In 356 oxide cells both constants were a median 2% above those of a method in VASP, whose static constant erred by about 25% against measured oxides. That one was 1.6 to 1.8 times too high for five of nine films with much La or Zr, and only 0.4 to 0.6 of the four highest measured constants, those of Nb₂O₅, SrTa₂O₆, LaLuO₃ and a bismuth borate.", "electronic_dielectric_constant": 4.43, "static_dielectric_constant": 17.5, "mean_born_charges_e": {"In": 3.33, "O": -2.15, "W": 5.52}}, "notes_on_the_results": {"remarks": ["One melt gave no relaxation. The relaxation stalled."]}, "run_times": ["r²SCAN+rVV10 relaxation, perturbation theory with a field and Allen–Feldman sums in our DFT code, 5 runs (96 to 101 atoms): 535 to 657 s each on 16 vCPUs (AMD EPYC)."]}